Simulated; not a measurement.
{"formula": "Li2In2SiS6", "space_group": "Cc", "property": "relaxed structure and ground state", "method": {"name": "r²SCAN+rVV10", "program": "dft", "in_general": "The crystal is relaxed with density functional theory in a plane-wave PAW code, using r²SCAN+rVV10, with spin. That is r²SCAN, a meta-GGA functional, with the nonlocal rVV10 term for dispersion forces. DFT starts from a learned potential's guess (PET-MAD or PET-OMat) where that lies near the starting structure, and from the starting structure too where the guess goes far. A few collinear magnetic orders are tried wherever a moment survives, and the relaxation keeps the starting symmetry unless such an order lowers it. All this is at 0 K, for perfectly ordered crystals, without zero-point energy, spin–orbit coupling or a Hubbard U."}, "values": {"volume_Å3_per_atom": 21.79, "density_g_per_cm3": 3.21, "formation_energy_eV_per_atom": -1.039, "cohesive_energy_eV_per_atom": 3.93, "band_gap_eV": 2.6, "least_direct_gap_eV": 2.6, "magnetic_order": "none"}, "structure": {"cell": {"a": 12.096, "b": 6.995, "c": 12.076, "beta": 110.23}, "sites": [["Li", "4a", 0, 0.102, 0], ["Li", "4a", 0.2091, 0.297, 0.6606], ["In", "4a", 0.0233, 0.4001, 0.3105], ["In", "4a", 0.3436, 0.0711, 0.0056], ["Si", "4a", 0.275, 0.2342, 0.2491], ["S", "4a", 0.0174, 0.2527, 0.494], ["S", "4a", 0.1994, 0.2621, 0.0636], ["S", "4a", 0.2058, 0.0149, 0.7992], ["S", "4a", 0.2287, 0.4792, 0.3268], ["S", "4a", 0.3952, 0.2324, 0.6191], ["S", "4a", 0.4605, 0.2448, 0.3032]], "relaxed_in": "r²SCAN+rVV10", "starting_structure": "a measured one from the Crystallography Open Database", "before_relaxation": {"space_group": "Cc", "cell": {"a": 12.074, "b": 7.022, "c": 12.08, "beta": 110.06}, "sites": [["Li", "4a", 0, 0.0979, 0], ["Li", "4a", 0.2106, 0.3069, 0.6538], ["In", "4a", 0.0235, 0.402, 0.3089], ["In", "4a", 0.3443, 0.0703, 0.0039], ["Si", "4a", 0.2761, 0.2326, 0.2491], ["S", "4a", 0.0171, 0.2553, 0.4912], ["S", "4a", 0.2023, 0.2611, 0.0637], ["S", "4a", 0.2066, 0.0141, 0.7994], ["S", "4a", 0.2287, 0.4776, 0.3252], ["S", "4a", 0.397, 0.2287, 0.6183], ["S", "4a", 0.4616, 0.2431, 0.3035]]}}, "measured": ["Measured at an unlisted temperature: a = 12.074 Å, b = 7.022 Å, c = 12.080 Å and β = 110.06° (Yin et al., Inorganic Chemistry, 2012; COD 4329223). The relaxed volume is 0.3% smaller. In the measured cell, the relaxed fractional coordinates put every atom within 0.10 Å of its measured place."], "notes_on_the_results": {"notes": ["Relaxed Li₂In₂SiS₆: space group Cc, 22 atoms in the primitive cell, 21.79 Å³ per atom, 3.21 g/cm³", "Neighbours: Li1 and Li2 have 4 S at 2.49 to 2.60 Å [LiS₄, with angles of 87 to 123°]. In1 and In2 have 4 S at 2.47 to 2.52 Å [InS₄, with angles of 94 to 119°]. Si has 4 S (2 at 2.11 and 2 at 2.12 Å) [SiS₄ tetrahedron, angles 104 to 115°]. S1 and S5 have 2 In at 2.47 to 2.49 Å and 2 Li at 2.49 to 2.51 Å. S2, S3, S4 and S6 have 1 Si at 2.11 to 2.12 Å, 1 In at 2.48 to 2.52 Å and 1 Li at 2.49 to 2.60 Å. The shortest Li–Si distance is 3.46 Å, In–Si 3.51 Å, In–In 3.72 Å, Li–In 3.80 Å and Li–Li 3.82 Å.", "DFT ends in this structure both from the starting structure and from a learned potential's guess.", "Formation energy: −1.039 eV per atom, from bcc Li (space group Im-3m), fcc In (space group Fm-3m), Si (space group Fd-3m) and orthorhombic S₈ (space group Fddd).", "Magnetism: no moments survive from a start with parallel spins.", "Band gap (r²SCAN+rVV10): 2.60 eV, direct, at Γ."]}, "run_times": {"this_calculation": ["The learned potential PET-MAD, first guess at the structure, which DFT may not use (22 atoms): 13 s on 4 vCPUs (AMD EPYC).", "r²SCAN+rVV10 single point, 2 runs (22 atoms, 24 k-points, spin-polarised): 9 to 12 s each on 16 vCPUs.", "r²SCAN+rVV10 single point (22 atoms, 81 k-points): 3 s on one H100 GPU.", "r²SCAN+rVV10 relaxation, 2 runs (22 atoms): 10 s (15 k-points, 5 steps) and 16 s (24 k-points, 6 steps) on 16 vCPUs.", "r²SCAN+rVV10 single point with band energies (22 atoms, 24 k-points, bands at 54 k-points): 4 s on one H100 GPU.", "r²SCAN+rVV10 single point with band energies (22 atoms, 24 k-points, bands at 5 k-points): 13 s on 4 vCPUs (AMD EPYC 9R45).", "Together these used 14 vCPU-minutes and 6 s of an H100."]}}